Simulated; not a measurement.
{"formula": "ZrRuGe2", "space_group": "Pbam", "property": "relaxed structure and formation energy", "method": {"name": "r²SCAN", "program": "dft", "known_error": "On alloys and other crystals with few anions or none in our tests, it missed measured formation enthalpies by 0.05 eV per atom and volumes by 1.5% on average. Its competing phases and elements may have used any of our builds. Put on one zero, their energies agreed within 0.13 meV per atom in nine of ten, but about one magnetic run in fifty ended in another state."}, "notes": ["A learned potential took the relaxation's first steps, and DFT finished it. No distortion of lower symmetry was looked for, except any that an order of spins or orbitals brings, so the crystal may be unstable against one.", "The hull is built from a list of measured and predicted phases of these elements, in the same method. Most of those were relaxed by a learned potential and then loosely by DFT, which in a few left the potential's cell as it was.", "In our tests the cohesive energies of 22 transition metals missed by 0.4 eV per atom on average, and a compound carries its elements' errors in proportion.", "The states at the Fermi level are averaged over about 0.1 eV.", "A label such as Zr1 counts that element's sites, in the structure's order.", "The formation energy is relative to ω-Zr (lower in r²SCAN than its usual form), hcp Ru and diamond Ge.", "Our list of phases has no other structure of this formula, so none was compared."], "structure": {"cell": {"a": 9.319, "b": 10.483, "c": 8.047}, "sites": [["Zr", "4g", 0.1632, 0.1796, 0], ["Zr", "8i", 0.1757, 0.4494, 0.2411], ["Ru", "4e", 0, 0, 0.2473], ["Ru", "8i", 0.0916, 0.741, 0.2528], ["Ge", "4g", 0.0399, 0.6148, 0], ["Ge", "4g", 0.1304, 0.8963, 0], ["Ge", "4h", 0.0379, 0.6137, 0.5], ["Ge", "4h", 0.1307, 0.9005, 0.5], ["Ge", "8i", 0.1582, 0.1805, 0.3472]], "relaxed_in": "r²SCAN", "before_relaxation": {"source": "a calculated one from the Materials Cloud three-dimensional crystals database, as copied in the data set Massive Atomic Diversity", "space_group": "Pbam", "cell": {"a": 9.231, "b": 10.396, "c": 8.023}, "sites": [["Zr", "4g", 0.1632, 0.1797, 0], ["Zr", "8i", 0.1747, 0.45, 0.2416], ["Ru", "4e", 0, 0, 0.2466], ["Ru", "8i", 0.0919, 0.7419, 0.2513], ["Ge", "4g", 0.0394, 0.6153, 0], ["Ge", "4g", 0.1314, 0.897, 0], ["Ge", "4h", 0.0386, 0.6152, 0.5], ["Ge", "4h", 0.1312, 0.9011, 0.5], ["Ge", "8i", 0.1586, 0.1809, 0.3466]]}}, "values": {"formation_energy_eV_per_atom": -0.658, "energy_above_hull_meV_per_atom": 0, "cohesive_energy_eV_per_atom": 5.59, "band_gap_eV": 0.0, "states_at_fermi_level_per_eV_per_atom": 0.4, "unenhanced_sommerfeld_coefficient_mJ_per_K2_per_mol_of_atoms": 0.94, "density_g_per_cm3": 8.56, "volume_Å3_per_atom": 16.38, "magnetic_order": "none", "dimensions_of_bonding": 3, "is_polar": false, "nearest_neighbours_Å": {"Ru–Ge": 2.45, "Ge–Ge": 2.46, "Zr–Ge": 2.71}, "neighbours": {"Zr1": "7 Ge at 2.79 to 2.99 Å, 6 Ru (4 at 3.13 and 2 at 3.24 Å) and 4 Zr (2 at 3.43 and 2 at 3.44 Å)", "Zr2": "8 Ge at 2.71 to 3.00 Å, 4 Ru at 3.07 to 3.19 Å and 3 Zr (1 at 3.43 and 2 at 3.44 Å)", "Ru1": "6 Ge (2 at 2.53, 2 at 2.57 and 2 at 2.59 Å), 2 Ru at 2.85 Å and 4 Zr (2 at 3.07 and 2 at 3.13 Å) [distorted icosahedron]", "Ru2": "6 Ge at 2.45 to 2.63 Å, 1 Ru at 2.85 Å and 5 Zr at 3.08 to 3.24 Å [distorted icosahedron]", "Ge1": "2 Ru at 2.47 Å, 2 Ge at 2.52 and 3.07 Å and 6 Zr (1 at 2.85, 3 at 2.87 and 2 at 2.89 Å)", "Ge2": "4 Ru (2 at 2.57 and 2 at 2.63 Å), 5 Zr at 2.71 to 2.99 Å and 1 Ge at 3.07 Å", "Ge3": "2 Ru at 2.45 Å, 1 Ge at 2.49 Å and 4 Zr (2 at 2.96 and 2 at 2.99 Å)", "Ge4": "4 Ru (2 at 2.59 and 2 at 2.62 Å), 2 Zr at 2.80 Å and 6 Ge at 3.08 to 3.21 Å", "Ge5": "5 Ge (1 at 2.46 and 4 at 3.08 to 3.19 Å), 3 Ru (2 at 2.53 and 1 at 2.58 Å) and 3 Zr (1 at 2.79, 1 at 2.95 and 1 at 3.00 Å)"}, "lowest_mixture_of_other_formulas": [{"formula": "ZrRuGe", "space_group": "Ima2", "share_of_atoms": 0.45, "formation_energy_eV_per_atom": -0.854, "structure_is_from": "the Materials Project"}, {"formula": "ZrGe2", "space_group": "Cmcm", "share_of_atoms": 0.3, "formation_energy_eV_per_atom": -0.625, "structure_is_from": "the Materials Project"}, {"formula": "Ru2Ge3", "space_group": "Pbcn", "share_of_atoms": 0.25, "formation_energy_eV_per_atom": -0.326, "structure_is_from": "the Materials Project"}], "energy_above_that_mixture_meV_per_atom": -5}, "notes_on_the_results": {"notes": ["The relaxed crystal is itself among the listed phases, one built by analogy with a form of ZrCrGe₂.", "No lower state came from starting with parallel or opposed spins."]}, "run_times": {"relaxation_and_ground_state": ["The learned potential PET-MAD, first guess at the structure, which DFT may not use (48 atoms): 9 s on 4 vCPUs (Intel Xeon).", "r²SCAN single point, 15 runs: from 11 s (48 atoms, 54 k-points, light settings) to 91 s (48 atoms, 54 k-points, spin-polarised, light settings) on 16 vCPUs, summing to 13 min.", "r²SCAN relaxation (48 atoms, 54 k-points, 5 steps): 34 s on 16 vCPUs (AMD EPYC).", "r²SCAN single point with band energies (48 atoms, 72 k-points, bands at 90 k-points): 81 s on 16 vCPUs (Intel Xeon).", "Together these used 3.9 vCPU-hours."]}}